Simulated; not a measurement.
{"formula": "BaSnO3", "space_group": "Pm-3m", "property": "relaxed structure and ground state", "method": {"name": "r²SCAN+D3", "program": "dft", "in_general": "The crystal is relaxed with density functional theory in a plane-wave PAW code, using r²SCAN+D3, with spin. That is r²SCAN, a meta-GGA functional, with the D3(BJ) correction for dispersion forces. DFT starts from a learned potential's guess (PET-MAD or PET-OMat) where that lies near the starting structure, and from the starting structure too where the guess goes far. A few collinear magnetic orders are tried wherever a moment survives, and the relaxation keeps the starting symmetry unless such an order lowers it. All this is at 0 K, for perfectly ordered crystals, without zero-point energy, spin–orbit coupling or a Hubbard U. D3 adds an attraction between pairs of atoms, whose strength goes by their elements and their numbers of neighbours. It is used with Becke–Johnson damping and without its three-body term. D4 has one, but its pair terms differ too, since they depend on charges and have other fitted numbers. In the binding between layers, chains or molecules, that difference outweighed the triples in about half of 38 crystals that we compared. For some elements the pairs' strength can change abruptly with the number of neighbours, which put steps of up to 75 meV per atom in the energies of their measured crystals as we scaled the cells. Such steps turned up with Cr, Mn, Fe, Co, Ni, Ge, Mo, Tc, Ru, Pd, In, Sn, W, Re, Tl and Pb, though seldom with some of them."}, "notes": ["The dispersion term of r²SCAN+D3 can change abruptly with an atom's number of neighbours. As we scaled measured crystals' cells, this put steps of up to 6 meV per atom in the energies of some with Sn. We didn't check this crystal or its elements' references for such a step. One could make its cell and energy wrong."], "values": {"volume_Å3_per_atom": 13.98, "density_g_per_cm3": 7.22, "formation_energy_eV_per_atom": -2.532, "band_gap_eV": 1.68, "least_direct_gap_eV": 2.15, "magnetic_order": "none"}, "structure": {"cell": {"a": 4.119}, "sites": [["Ba", "1a", 0, 0, 0], ["Sn", "1b", 0.5, 0.5, 0.5], ["O", "3c", 0, 0.5, 0.5]], "relaxed_in": "r²SCAN+D3", "starting_structure": "a measured one from the Crystallography Open Database", "before_relaxation": {"space_group": "Pm-3m", "cell": {"a": 4.108}, "sites": [["Ba", "1a", 0, 0, 0], ["Sn", "1b", 0.5, 0.5, 0.5], ["O", "3c", 0, 0.5, 0.5]]}}, "measured": ["Measured at an unlisted temperature: a = 4.108 Å (Megaw, Proceedings of the Physical Society, London 58, 133, 1946; COD 1538370). Cells that old were often given in kX units, and so may be 0.2% too short. The relaxed volume is 0.8% larger."], "notes_on_the_results": {"notes": ["Relaxed BaSnO₃: space group Pm-3m, 5 atoms in the primitive cell, 13.98 Å³ per atom, 7.22 g/cm³", "Neighbours: Ba has 12 O at 2.91 Å [BaO₁₂ cuboctahedron]. Sn has 6 O at 2.06 Å [SnO₆ octahedron]. O has 2 Sn at 2.06 Å (180° apart) and 4 Ba at 2.91 Å. The shortest Ba–Sn distance is 3.57 Å.", "Formation energy: −2.532 eV per atom, from bcc Ba (space group Im-3m), grey Sn (space group Fd-3m) and O₂ molecules.", "Magnetism: no moments survive from a start with parallel spins.", "Band gap (r²SCAN+D3): 1.68 eV, indirect, from R to Γ. The least direct gap is 2.15 eV, at Γ."]}, "run_times": {"this_calculation": ["r²SCAN+D3 single point, 2 runs (5 atoms): 7 s (128 k-points, spin-polarised) and 9 s (9×9×9 k-mesh) on 4 vCPUs (Intel Xeon).", "r²SCAN+D3 relaxation (5 atoms, 128 k-points, 4 steps): 10 s on 4 vCPUs (Intel Xeon).", "r²SCAN+D3 single point with band energies, 2 runs (5 atoms, 128 k-points): 2 s (bands at 4 k-points) and 9 s (bands at 49 k-points) on 4 vCPUs (Intel Xeon).", "s-dftd3, D3 dispersion energies at several volumes (5 atoms): 1 s on 4 vCPUs (AMD EPYC).", "Together these used 2.5 vCPU-minutes."]}}